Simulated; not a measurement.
{"formula": "PdTe2", "space_group": "P-3m1", "property": "relaxed structure and ground state", "method": {"name": "PBE+D3", "program": "dft", "in_general": "The crystal is relaxed with density functional theory in a plane-wave PAW code, using PBE+D3, with spin. That is PBE, a GGA functional, with the D3(BJ) correction for dispersion forces. DFT starts from a learned potential's guess (PET-MAD or PET-OMat) where that lies near the starting structure, and from the starting structure too where the guess goes far. A few collinear magnetic orders are tried wherever a moment survives, and the relaxation keeps the starting symmetry unless such an order lowers it. All this is at 0 K, for perfectly ordered crystals, without zero-point energy, spin–orbit coupling or a Hubbard U."}, "values": {"volume_Å3_per_atom": 23.85, "density_g_per_cm3": 8.39, "formation_energy_eV_per_atom": -0.346, "band_gap_eV": 0.0, "magnetic_order": "none"}, "structure": {"cell": {"a": 4.05, "c": 5.037}, "sites": [["Pd", "1a", 0, 0, 0], ["Te", "2d", "1/3", "2/3", 0.2723]], "relaxed_in": "PBE+D3", "starting_structure": "a measured one from the Crystallography Open Database", "before_relaxation": {"space_group": "P-3m1", "cell": {"a": 4.024, "c": 5.113}, "sites": [["Pd", "1a", 0, 0, 0], ["Te", "2d", "1/3", "2/3", 0.2663]]}}, "measured": ["Measured at 113 K: a = 4.024 Å and c = 5.113 Å (Pell et al., Acta Crystallographica C, 1996; COD 2004955). The relaxed volume is 0.2% smaller. In the measured cell, the relaxed fractional coordinates put every atom within 0.04 Å of its measured place."], "notes_on_the_results": {"notes": ["Relaxed PdTe₂: space group P-3m1, 3 atoms in the primitive cell, 23.85 Å³ per atom, 8.39 g/cm³", "Neighbours: Pd has 6 Te at 2.71 Å [PdTe₆ octahedron, angles 83 to 97°]. Te has 3 Pd at 2.71 Å.", "The strongest bonds, judged by their lengths, form layers, and the shortest contact between those is Te–Te at 3.28 Å.", "Formation energy: −0.346 eV per atom, from fcc Pd (space group Fm-3m) and trigonal Te (space group P3_121).", "Magnetism: no moments. No lower state came from starting with parallel or opposed spins.", "Band gap (PBE+D3): none, so it is a metal. The density of states at the Fermi level, averaged over about 0.1 eV, is 0.49 per eV per atom."]}, "run_times": {"this_calculation": ["PBE+D3 single point, 10 runs: from 4 s (3 atoms, 525 k-points, spin-polarised, light settings) to 9 s (6 atoms, 288 k-points, spin-polarised, light settings) on 4 vCPUs, summing to 59 s.", "PBE+D3 relaxation, 2 runs (3 atoms): 14 s (3,328 k-points, 5 steps) and 19 s (486 k-points, 7 steps) on 4 vCPUs.", "PBE+D3 single point with band energies (3 atoms, 800 k-points, bands at 359 k-points): 15 s on 4 vCPUs (Intel Xeon).", "s-dftd3, D3 dispersion energies at several volumes (3 atoms): 1 s on 4 vCPUs (AMD EPYC).", "Together these used 7.2 vCPU-minutes."]}}